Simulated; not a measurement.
{"formula": "C10H8F2O2", "space_group": "P1", "property": "relaxed structure and formation energy", "method": {"name": "r²SCAN+rVV10", "program": "dft", "known_error": "On molecular and organic crystals with hydrogen in our tests, none with a Hubbard U, it put 14 formation energies 0.1 eV per atom below their measured enthalpies, and made volumes 5% too small, on average. Its competing phases and elements may have used any of our builds. Put on one zero, their energies agreed within 0.13 meV per atom in nine of ten, but about one magnetic run in fifty ended in another state."}, "notes": ["The hull is built from a list of measured and predicted phases of these elements, in the same method. Most of those were relaxed by a learned potential and then loosely by DFT, which in a few left the potential's cell as it was.", "The formation energy leaves out zero-point energy, which matters with so much hydrogen.", "The cohesive energy is relative to free atoms, and not to free molecules.", "An organic compound can lie far above the hull and still keep, since its bonds change only over high barriers.", "The groups are judged by their atoms' distances, and leave out bonds to metals.", "A label such as C1 counts that element's sites, in the structure's order.", "The formation energy is relative to graphite, H₂ molecules, O₂ molecules and F₂ molecules.", "Our list of phases has no other structure of this formula, so none was compared.", "In a crystal of molecules, the gap in r²SCAN+rVV10 was typically 35 to 45% narrower than by G₀W₀ in our tests."], "values": {"formation_energy_eV_per_atom": -0.361, "energy_above_hull_meV_per_atom": 288, "cohesive_energy_eV_per_atom": 5.05, "band_gap_eV": 3.74, "gap_is_direct": false, "least_direct_gap_eV": 3.87, "density_g_per_cm3": 1.66, "volume_Å3_per_atom": 9.01, "magnetic_order": "none", "covalent_groups_of_non_metals_per_formula_unit": {"C10H8F2O2": 1}, "dimensions_of_bonding": 0, "is_polar": true, "nearest_neighbours_Å": {"C–H": 1.08, "C–F": 1.35, "C–O": 1.35, "C–C": 1.38}, "neighbours": {"C1 and C12": "3 C at 1.38 to 1.50 Å", "C2, C4, C10 and C19": "1 H at 1.08 Å and 2 C at 1.38 to 1.39 Å (C–C–C 117 to 118°)", "C3, C5, C16 and C18": "1 F at 1.35 to 1.36 Å and 2 C at 1.38 to 1.39 Å", "C6 and C14": "1 H at 1.09 Å, 2 O at 1.38 to 1.48 Å and 1 C at 1.55 Å", "C7 and C9": "2 H at 1.09 to 1.10 Å (109 to 110° apart), 1 O at 1.44 to 1.45 Å and 1 C at 1.52 Å (O–C–C 104 to 105°)", "C8 and C17": "1 O at 1.35 Å and 2 C at 1.38 to 1.39 Å", "C11 and C20": "1 H at 1.09 Å and 3 C at 1.50 to 1.55 Å", "C13 and C15": "2 H at 1.09 Å (108° apart) and 2 C at 1.52 to 1.55 Å (C–C–C 102 to 103°)", "H1, H2, H3, H4, H5, H6, H7, H8, H9, H10, H11, H12, H13, H14, H15 and H16": "1 C at 1.08 to 1.10 Å", "O1, O2, O3 and O4": "2 C at 1.35 to 1.48 Å (107 to 109° apart)", "F1, F2, F3 and F4": "1 C at 1.35 to 1.36 Å"}, "lowest_mixture_of_other_formulas": [{"formula": "(H3O)F", "space_group": "Pnma", "share_of_atoms": 0.455, "formation_energy_eV_per_atom": -1.363, "structure_is_from": "the Materials Project"}, {"formula": "C", "share_of_atoms": 0.432}, {"formula": "CH4", "space_group": "I-43m", "share_of_atoms": 0.114, "formation_energy_eV_per_atom": -0.258, "structure_is_from": "the Materials Project"}], "energy_above_that_mixture_meV_per_atom": 288}, "measured": ["Measured at 180 K: a = 5.481 Å, b = 8.536 Å, c = 10.140 Å, α = 71.24°, β = 75.32° and γ = 76.52° (Borrajo-Calleja et al., Journal of the American Chemical Society, 2016; COD 4130314). The relaxed volume is 7.5% smaller. In the measured cell, the relaxed fractional coordinates put every atom but H within 0.25 Å of its measured place, and every H within 0.43 Å. A measured place of H is often rough, above all where it was found with X-rays, which hardly see H and put it too near the atom that it is bonded to.", "Measured: volume 9.74 Å³/atom (180 K, diffraction)."], "structure": {"cell": {"a": 5.335, "b": 8.358, "c": 9.806, "alpha": 71.27, "beta": 75.35, "gamma": 77.57}, "sites": [["C", "1a", 0, 0, 0], ["C", "1a", 0.0008, 0.6644, 0.1759], ["C", "1a", 0.1518, 0.7718, 0.1897], ["C", "1a", 0.1569, 0.9393, 0.1042], ["C", "1a", 0.3975, 0.1997, 0.498], ["C", "1a", 0.4026, 0.7774, 0.7602], ["C", "1a", 0.386, 0.6034, 0.626], ["C", "1a", 0.4413, 0.0309, 0.5808], ["C", "1a", 0.5617, 0.311, 0.9899], ["C", "1a", 0.5974, 0.2746, 0.3911], ["C", "1a", 0.6796, 0.7612, 0.6628], ["C", "1a", 0.6884, 0.9358, 0.557], ["C", "1a", 0.676, 0.6185, 0.5946], ["C", "1a", 0.7402, 0.1535, 0.8226], ["C", "1a", 0.8528, 0.3209, 0.9527], ["C", "1a", 0.84, 0.1751, 0.3714], ["C", "1a", 0.8412, 0.8976, 0.9848], ["C", "1a", 0.8436, 0.7303, 0.0717], ["C", "1a", 0.8921, 0.0061, 0.4513], ["C", "1a", 0.965, 0.1703, 0.8881], ["H", "1a", 0.0064, 0.5333, 0.2433], ["H", "1a", 0.0868, 0.9356, 0.4319], ["H", "1a", 0.1453, 0.1917, 0.8073], ["H", "1a", 0.2812, 0.0172, 0.118], ["H", "1a", 0.2879, 0.6919, 0.5395], ["H", "1a", 0.3469, 0.4747, 0.6446], ["H", "1a", 0.3907, 0.777, 0.8727], ["H", "1a", 0.4345, 0.4317, 0.9908], ["H", "1a", 0.5082, 0.2155, 0.0952], ["H", "1a", 0.5627, 0.4066, 0.3268], ["H", "1a", 0.7613, 0.6504, 0.4774], ["H", "1a", 0.7849, 0.499, 0.6494], ["H", "1a", 0.7715, 0.1822, 0.7036], ["H", "1a", 0.8325, 0.7278, 0.7271], ["H", "1a", 0.896, 0.4407, 0.8707], ["H", "1a", 0.9325, 0.3101, 0.0475], ["O", "1a", 0.2637, 0.9455, 0.6892], ["O", "1a", 0.2784, 0.648, 0.7618], ["O", "1a", 0.5181, 0.2594, 0.8714], ["O", "1a", 0.6979, 0.9749, 0.879], ["F", "1a", 0.0394, 0.2478, 0.2703], ["F", "1a", 0.1603, 0.2945, 0.5219], ["F", "1a", 0.3038, 0.7077, 0.2927], ["F", "1a", 0.6927, 0.6304, 0.0551]], "relaxed_in": "r²SCAN+rVV10", "before_relaxation": {"source": "a measured one from the Crystallography Open Database", "space_group": "P1", "cell": {"a": 5.481, "b": 8.536, "c": 10.14, "alpha": 71.24, "beta": 75.32, "gamma": 76.52}, "sites": [["C", "1a", 0, 0, 0], ["C", "1a", 0.0006, 0.6716, 0.1681], ["C", "1a", 0.1453, 0.7745, 0.1838], ["C", "1a", 0.1511, 0.9374, 0.1025], ["C", "1a", 0.4132, 0.2064, 0.4973], ["C", "1a", 0.4247, 0.7914, 0.746], ["C", "1a", 0.4326, 0.6258, 0.6077], ["C", "1a", 0.4618, 0.0411, 0.5775], ["C", "1a", 0.5576, 0.3122, 0.9735], ["C", "1a", 0.6043, 0.278, 0.393], ["C", "1a", 0.7008, 0.7757, 0.6578], ["C", "1a", 0.7036, 0.9472, 0.5543], ["C", "1a", 0.7119, 0.6347, 0.5916], ["C", "1a", 0.7588, 0.1518, 0.8192], ["C", "1a", 0.8388, 0.3159, 0.9552], ["C", "1a", 0.843, 0.1802, 0.3729], ["C", "1a", 0.8484, 0.9022, 0.9818], ["C", "1a", 0.8499, 0.7381, 0.0649], ["C", "1a", 0.9003, 0.0153, 0.4502], ["C", "1a", 0.9655, 0.1684, 0.8922], ["H", "1a", 0.0037, 0.5614, 0.2246], ["H", "1a", 0.0625, 0.9527, 0.4336], ["H", "1a", 0.1249, 0.1905, 0.8244], ["H", "1a", 0.2519, 0.003, 0.1156], ["H", "1a", 0.3631, 0.7047, 0.5279], ["H", "1a", 0.4118, 0.5138, 0.6137], ["H", "1a", 0.4281, 0.7782, 0.8452], ["H", "1a", 0.4567, 0.4219, 0.9734], ["H", "1a", 0.4986, 0.2316, 0.0618], ["H", "1a", 0.5735, 0.3885, 0.338], ["H", "1a", 0.7955, 0.6623, 0.4924], ["H", "1a", 0.802, 0.5292, 0.6422], ["H", "1a", 0.8186, 0.1777, 0.7161], ["H", "1a", 0.8295, 0.7476, 0.717], ["H", "1a", 0.8846, 0.4211, 0.8907], ["H", "1a", 0.8856, 0.2987, 0.0455], ["O", "1a", 0.2897, 0.9582, 0.6833], ["O", "1a", 0.3075, 0.6686, 0.7374], ["O", "1a", 0.5386, 0.2631, 0.8529], ["O", "1a", 0.7095, 0.9797, 0.8777], ["F", "1a", 0.0333, 0.251, 0.2717], ["F", "1a", 0.1796, 0.2992, 0.5222], ["F", "1a", 0.2918, 0.7085, 0.2856], ["F", "1a", 0.7047, 0.6423, 0.0466]]}}, "notes_on_the_results": {"notes": ["DFT reaches this structure both by itself and after a learned potential has taken the relaxation's first steps. No distortion of lower symmetry was looked for, except any that an order of spins or orbitals brings, so the crystal may be unstable against one.", "Its volume ends 8% smaller than in the measured structure from which it began. The calculation leaves out thermal and zero-point expansion.", "The strongest bonds, judged by their lengths, form separate C₁₀H₈O₂F₂ groups, and the shortest contact between those is H–H at 2.16 Å. Between atoms other than H it is F–F at 2.85 Å.", "No moments survive from a start with parallel spins.", "The band gap is indirect, from the zone-boundary point k = (0, 0.5, 0.5) to the zone-boundary point k = (0.5, 0.5, 0.5). The least direct gap lies at a point near k = (0.45, 0.53, 0.62). Here k is in the reciprocal axes of the conventional cell."]}, "run_times": {"relaxation_and_ground_state": ["The learned potential PET-MAD, first guess at the structure, which DFT may not use (44 atoms): 27 s on 4 vCPUs (AMD EPYC).", "r²SCAN+rVV10 single point, 2 runs (44 atoms, spin-polarised): 8 s (24 k-points) and 21 s (30 k-points) on 16 vCPUs.", "r²SCAN+rVV10 relaxation, 4 runs (44 atoms): from 13 s (30 k-points, 2 steps) to 57 s (24 k-points, 13 steps) on 16 vCPUs, summing to 1.9 min.", "r²SCAN+rVV10 single point with band energies, 3 runs (44 atoms, 30 k-points): from 6 s (bands at 15 k-points) to 18 s (bands at 46 k-points) on 16 vCPUs, summing to 41 s.", "Together these used 51 vCPU-minutes."]}}